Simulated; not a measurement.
{"formula": "Li2MgTl", "space_group": "Fm-3m", "property": "Bader charges", "method": {"name": "r²SCAN, with Bader's analysis of the density", "program": "our DFT code", "known_error": "In our tests on over 100 crystals, our DFT code's and VASP's mean charges of an element differed by 0.01 e in the median, and by about 0.3 e at most, in perchlorates, where our DFT code's match a calculation with all the electrons."}, "notes": ["A Bader charge is not an oxidation state: in a salt it's usually smaller, and in an alloy it also counts how the atoms share the space.", "Our own script averages the atoms' charges, and gives any maximum of the density on a bond between two like atoms of a non-metal or metalloid to those atoms.", "Electrons between the atoms, as in an electride, count as an atom's unless the density has a maximum there.", "The values leave out spin–orbit coupling.", "The remaining notes are on the crystal's structure and ground state.", "A real form can lie above another if it is made at high pressure or temperature. DFT can also misrank two forms, as r²SCAN puts rutile above anatase, and hcp Co above bcc."], "values": {"mean_charges_e": {"Li": 0.84, "Mg": 0.91, "Tl": -2.59}, "mean_basin_volumes_Å3": {"Li": 3.8, "Mg": 14.5, "Tl": 53.3}}, "structure": {"cell": {"a": 6.705}, "sites": [["Li", "8c", 0.25, 0.25, 0.25], ["Mg", "4a", 0, 0, 0], ["Tl", "4b", 0.5, 0.5, 0.5]], "relaxed_in": "r²SCAN", "starting_structure": "a measured one from the Crystallography Open Database"}, "ground_state": {"method": "r²SCAN", "program": "our DFT code", "energy_above_hull_meV_per_atom": 33, "magnetic_order": "none"}, "notes_on_the_results": {"notes": ["The remaining notes are on the crystal's structure and ground state.", "The crystal lies 33 meV per atom above another structure of this formula, one built by analogy with a form of Li₂MgSi, in space group P-43m."]}, "run_times": {"this_property": ["Our DFT code, r²SCAN single point with Bader charges (4 atoms, 14×14×14 k-mesh): 7 s on 4 vCPUs (AMD EPYC)."]}}